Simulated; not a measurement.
{"formula": "Na4Al3Ge3O12Cl", "space_group": "P-43n", "property": "effective masses", "method": {"name": "r²SCAN without spin–orbit coupling or phonons, as the bare bands' conductivity masses, averaged over each edge's carriers at 300 K", "program": "The DFT code and BoltzTraP2 26.3.1", "known_error": "We have no test on bands as narrow as its holes', whose masses depend strongly on the functional, and whose real carriers often hop as small polarons, while in our tests the electrons' masses of 12 semiconductors were 8% off HSE06's."}, "notes": ["The distance to the next band is the least at one k-point, among the states within 0.1 eV of the edge.", "A density-of-states mass gives the effective density of states at 300 K, and can lie under the conductivity mass where a band isn't parabolic.", "The remaining notes are on the crystal's structure and ground state.", "The gap in r²SCAN is typically 20 to 30% too narrow, by our tests."], "structure": {"cell": {"a": 9.031}, "sites": [["Na", "8e", 0.1729, 0.1729, 0.1729], ["Al", "6c", 0.25, 0.5, 0], ["Ge", "6d", 0.25, 0, 0.5], ["O", "24i", 0.0746, 0.3572, 0.6434], ["Cl", "2a", 0, 0, 0]], "relaxed_in": "r²SCAN", "starting_structure": "a measured one from the Crystallography Open Database"}, "values": {"electron_mass_mₑ": 0.49, "electron_density_of_states_mass_mₑ": 0.48, "effective_density_of_conduction_states_at_300_K_per_cm3": 8.4e+18, "conduction_bottom_at": "Γ", "distance_to_the_next_conduction_band_eV": 1.73, "hole_mass_mₑ": 30, "hole_density_of_states_mass_mₑ": 26, "effective_density_of_valence_states_at_300_K_per_cm3": 3.3e+21, "valence_top_at": "Γ", "distance_to_the_next_valence_band_eV": 0.0}, "ground_state": {"method": "r²SCAN", "program": "dft", "energy_above_hull_meV_per_atom": 0, "magnetic_order": "none"}, "notes_on_the_results": {"notes": ["Three bands meet at the valence top, to within 5 meV."]}, "run_times": {"this_property": ["r²SCAN single point with band energies, 5 runs (46 atoms, 3×3×3 k-mesh): from 16 s (bands at 10 k-points) to 4.9 min (bands at 320 k-points) on 16 vCPUs (AMD EPYC), summing to 11 min.", "BoltzTraP2, band interpolation and Boltzmann transport (46 atoms, 25 bands, 64 irreducible k-points): 4 s on 4 vCPUs (AMD EPYC).", "Together these used 2.9 vCPU-hours."]}}